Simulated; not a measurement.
{"formula": "Hg7O3Cl2", "space_group": "Pbcm", "property": "band gap", "method": {"name": "HSE06, without phonons or spin–orbit coupling, but for the values that name the coupling", "program": "dft", "known_error": "In our tests on 150 semiconductors to which it gave 1 to 4 eV, HSE06 missed the measured gap by 0.3 eV on average, and was up to about 1 eV too narrow in ionic ones."}, "notes": ["The change that spin–orbit coupling makes to the gap is from HSE06 made self-consistent with it."], "values": {"band_gap_eV": 1.79, "gap_type": "direct", "valence_top_at": "Γ", "conduction_bottom_at": "Γ", "least_direct_gap_eV": 1.79, "band_gap_with_spin_orbit_eV": 1.81, "least_direct_gap_with_spin_orbit_eV": 1.81}, "structure": {"cell": {"a": 6.508, "b": 11.896, "c": 14.097}, "sites": [["Hg", "4a", 0, 0, 0], ["Hg", "4d", 0.1358, 0.0412, 0.25], ["Hg", "4d", 0.1521, 0.2572, 0.25], ["Hg", "8e", 0.324, 0.7091, 0.6304], ["Hg", "8e", 0.4696, 0.1163, 0.0809], ["O", "4d", 0.1453, 0.8661, 0.25], ["O", "8e", 0.2841, 0.5285, 0.5541], ["Cl", "4c", 0.0754, 0.25, 0], ["Cl", "4d", 0.3302, 0.4464, 0.25]], "relaxed_in": "r²SCAN", "starting_structure": "a measured one from the Crystallography Open Database"}, "ground_state": {"method": "r²SCAN", "program": "dft", "energy_above_hull_meV_per_atom": 0, "band_gap_eV": 1.25, "band_gap_with_spin_orbit_eV": 1.26, "magnetic_order": "none"}, "run_times": {"this_property": ["HSE06 single point with band energies (48 atoms, 4 k-points, bands at 7 k-points): 1.7 min on 32 vCPUs (Intel Xeon).", "HSE06 single point (48 atoms, 4 k-points): 19 s on 32 vCPUs (AMD EPYC).", "HSE06+SOC single point (48 atoms, 4 k-points): 4.0 min on 32 vCPUs (AMD EPYC).", "Together these used 3.3 vCPU-hours."]}}